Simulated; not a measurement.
{"formula": "Ti2Pd2Zn3", "space_group": "C2/m", "property": "electric field gradients and quadrupole couplings", "method": {"name": "r²SCAN", "program": "our DFT code", "known_error": "In our tests on 74 crystals, 83 quadrupole couplings of various elements lay typically 10% from the measured ones, and within 25% four times in five, though small ones can be far off."}, "notes": ["The gradients are for atoms at rest. Vzz is the tensor's principal value of largest size. A coupling is the size of eQVzz/h, for the isotope's tabulated quadrupole moment Q (Stone, IAEA, INDC(NDS)-0833, 2021). A site's number counts its element's sites in the structure's order.", "The gradient at Pd is what is left of large parts that cancel. In our repeats of gradients over 0.3 × 10²¹ V/m² that passed our other checks, our DFT code's and VASP's sizes differed by over a quarter at 3 of 36 sites of Pd and 12 of 55 of Pt."], "caution": "Some of these results are doubtful; see the notes after them.", "values": {"sites": {"Ti": {"Vzz_1e21_V_per_m2": 3.98, "asymmetry": 0.06, "isotope": "49Ti", "quadrupole_coupling_size_MHz": 23.7, "highest_NQR_line_MHz": 5.09}, "Pd": {"Vzz_1e21_V_per_m2": -6.01, "asymmetry": 0.62, "isotope": "105Pd", "quadrupole_coupling_size_MHz": 95.9, "highest_NQR_line_MHz": 27.0}, "Zn1": {"Vzz_1e21_V_per_m2": 1.14, "asymmetry": 0.17, "Vzz_axis": "along b", "isotope": "67Zn", "quadrupole_coupling_size_MHz": 3.37, "highest_NQR_line_MHz": 1.01}, "Zn2": {"Vzz_1e21_V_per_m2": 1.91, "asymmetry": 0.64, "Vzz_axis": "at 63° to its shortest bond (to Zn)", "isotope": "67Zn", "quadrupole_coupling_size_MHz": 5.64, "highest_NQR_line_MHz": 1.58}}}, "structure": {"cell": {"a": 7.883, "b": 4.43, "c": 7.213, "beta": 122.24}, "sites": [["Ti", "4i", 0.2433, 0, 0.8216], ["Pd", "4i", 0.4509, 0, 0.2435], ["Zn", "2a", 0, 0, 0], ["Zn", "4i", 0.1976, 0, 0.3949]], "relaxed_in": "r²SCAN", "starting_structure": "a calculated one from the Alexandria database"}, "ground_state": {"method": "r²SCAN", "program": "our DFT code", "energy_above_hull_meV_per_atom": 74, "magnetic_order": "none"}, "notes_on_the_results": {"notes": ["At Ti and Pd, a coarser mesh of k-points may change the gradient by up to a quarter, or by 0.04 × 10²¹ V/m² where it is small."]}, "run_times": {"this_property": ["Our DFT code, r²SCAN single point with electric field gradients, 2 runs (7 atoms): 21 s (1,764 k-points) and 34 s (3,971 k-points) on 16 vCPUs (AMD EPYC)."]}}